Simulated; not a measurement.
{"formula": "Rb2MgBr4", "space_group": "P2_1/m", "property": "band gap", "method": {"name": "HSE06, without phonons or spin–orbit coupling, but for the values that name the coupling", "program": "dft"}, "caution": "The crystal's structure or ground state is in some doubt; see the notes after the results.", "values": {"band_gap_eV": 5.31, "gap_type": "direct", "valence_top_at": "Γ", "conduction_bottom_at": "Γ", "least_direct_gap_eV": 5.31, "band_gap_with_spin_orbit_eV": 5.24}, "structure": {"cell": {"a": 7.266, "b": 7.51, "c": 9.684, "beta": 110.04}, "sites": [["Rb", "2e", 0.1932, 0.25, 0.0374], ["Rb", "2e", 0.2989, 0.25, 0.5837], ["Mg", "2e", 0.7919, 0.25, 0.2155], ["Br", "2e", 0.5716, 0.25, 0.3604], ["Br", "2e", 0.6221, 0.25, 0.9433], ["Br", "4f", -0.019, 0.0068, 0.722]], "relaxed_in": "r²SCAN+rVV10", "starting_structure": "a calculated one from the Alexandria database"}, "ground_state": {"method": "r²SCAN+rVV10", "program": "dft", "energy_above_hull_meV_per_atom": 23, "band_gap_eV": 4.73, "magnetic_order": "none"}, "notes_on_the_results": {"notes": ["The gap with spin–orbit coupling is HSE06's, less the 0.07 eV that the coupling takes from the gap in r²SCAN on this structure.", "The remaining notes are on the crystal's structure and ground state.", "Another structure of this formula, one built by analogy with a form of Rb₂MgCl₄, in space group I4/mmm, lies 14 meV per atom below the crystal."], "on_the_method": {"known_error": "In our tests on ten ionic halides to which it gave 4 to 6 eV, HSE06 was 1.1 to 2.6 eV narrower than the measured band gap."}}, "run_times": {"this_property": ["HSE06 single point with band energies (14 atoms, 12 k-points, bands at 6 k-points): 17 s on 16 vCPUs (Intel Xeon).", "r²SCAN single point (14 atoms, 24 k-points): 9 s on 4 vCPUs (Intel Xeon).", "r²SCAN single point (14 atoms, 80 k-points): 8 s on 16 vCPUs (Intel Xeon).", "r²SCAN single point with band energies (14 atoms, 24 k-points, bands at 75 k-points): 15 s on 16 vCPUs (Intel Xeon).", "r²SCAN single point with band energies (14 atoms, 24 k-points, bands at 17 k-points): 11 s on 4 vCPUs (Intel Xeon).", "r²SCAN+SOC single point with band energies (14 atoms, 24 k-points, with a search for the band edges over many further k-points): 9 s on 16 vCPUs (AMD EPYC).", "Together these used 14 vCPU-minutes.", "Of these, the runs added for a study of the band edges with spin–orbit coupling (methods run: r²SCAN, r²SCAN+SOC) used 9.9 vCPU-minutes.", "A calculation may also rest on runs that weren't added for it."]}}